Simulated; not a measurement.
{"formula": "Ca2FeGaO5", "space_group": "Pnma", "property": "surface energy and band edges", "of": {"face": "(0 1 0)", "terminations": ["half a plane of O, with Fe at 0.24 Å beneath it as cut", "half a plane of O, with Ca at 1.34 Å beneath it as cut"]}, "method": {"name": "r²SCAN+U (U = 2.5 eV on Fe) on a slab, with HSE06 for the band edges that are marked so", "program": "dft", "known_error": "Magnets with a gap are untested, and on ten faces of other crystals ionisation energies were on average 0.8 eV too low in r²SCAN and 0.4 eV off in HSE06, and up to 1.7 and 1.1 too low. No slab in those tests had a U."}, "notes": ["The slab was started in the crystal's magnetic order, and no other was tried at the face.", "The band edges are the crystal's own, and leave out the face's states in the gap, which either side may hold.", "The moments are sizes, for each element's outermost atoms, however deep those lie. Each is within a sphere whose radius is about 0.4 of its atom's shortest bond, so a change in that bond at the face changes the value by that alone.", "The cut leaves half of one plane on each side, and a face that ends in a whole plane can have very different values.", "The cut breaks 26.3 Ca–O (2.42 to 2.76 Å) and 13.2 Fe–O (1.96 to 2.13 Å) bonds per nm², for the two new faces together.", "The slab's two sides differ, so its energy and stress are their means, and any pair of numbers is in the order of the terminations.", "With a U, the d or f electrons at a face may have several states, and no other was sought.", "The slab is bare and stoichiometric. A learned potential (PET-OMat) chose its cut and starting positions, from which r²SCAN+U relaxed it, with its middle held. A reconstruction may have been missed.", "The remaining notes are on the crystal's structure and ground state.", "In our tests on oxides, the gap in r²SCAN with a U missed measured ones by 0.5 eV on average, and was about as often too wide as too narrow.", "r²SCAN+U can choose the wrong magnetic order, or give one to a crystal that really has none."], "caution": "Some of these results are doubtful; see the notes after them.", "values": {"mean_surface_energy_J_per_m2": 1.71, "ionisation_energy_eV": [5.55, 4.67], "electron_affinity_eV": [3.27, 2.39], "ionisation_energy_hse06_eV": [6.18, 5.2], "electron_affinity_hse06_eV": [2.89, 1.92], "filled_surface_states_above_valence_top_eV": 0.34, "empty_surface_states_below_conduction_bottom_eV": 1.34, "mean_tensile_surface_stress_averaged_over_directions_N_per_m": 1.0, "outer_atoms_move_out_from_slab_middle_A": [{"O": -0.16}, {"O": -0.33}], "moment_within_spheres_of_topmost_atoms_μB": [{"Fe": {"least": 3.18, "greatest": 3.62}}, {"Fe": 3.9}], "their_moment_within_spheres_in_the_crystal_μB": [{"Fe": 3.9}, {"Fe": 3.9}]}, "structure": {"cell": {"a": 5.41, "b": 14.592, "c": 5.62}, "sites": [["Ca", "8d", 0.0225, 0.1087, 0.4745], ["Fe", "4a", 0, 0, 0], ["Ga", "4c", 0.0472, 0.25, 0.932], ["O", "4c", 0.3923, 0.25, 0.8697], ["O", "8d", 0.0331, 0.6427, 0.9227], ["O", "8d", 0.2338, 0.5166, 0.2667]], "relaxed_in": "r²SCAN+U (U = 2.5 eV on Fe)", "starting_structure": "a calculated one from the Materials Project", "slab": {"atoms": 144, "thickness_A": 29.2, "surface_cell": {"a": 5.41, "b": 11.24, "gamma": 90.0}}}, "ground_state": {"method": "r²SCAN+U", "program": "dft", "energy_above_hull_meV_per_atom": 0, "magnetic_order": "antiferromagnetic"}, "notes_on_the_results": {"notes": ["The slab has a gap of at most 0.7 eV. That may be because its faces have states of their own or charge passes between them, but also because its d or f electrons have filled other orbitals than in the crystal, so all its values are doubtful.", "Another cut of this face, which the learned potential puts about as low or lower, wasn't calculated to the end or failed a check."]}, "run_times": {"this_property": ["The learned potential PET-OMat, first guess at the structure, which DFT may not use (36 atoms): 9 s on 4 vCPUs (Intel Xeon).", "The learned potential PET-OMat, screening and relaxations of candidate slabs, 4 runs: from 2.8 min (at most 96 atoms, 1 face) to 12 min (at most 200 atoms, 10 faces) on 16 vCPUs (AMD EPYC), summing to 22 min.", "r²SCAN+U relaxation in a fixed cell, 6 runs (spin-polarised, cell with vacuum): from 1.7 min (72 atoms, 6 k-points, 7 steps) to 15 min (144 atoms, 10 k-points, 6 steps) on 16 vCPUs (AMD EPYC), summing to 29 min.", "r²SCAN+U single point, 18 runs (spin-polarised): from 20 s (36 atoms, 32 k-points) to 15 min (72 atoms, 100 k-points, cell with vacuum) on 16 vCPUs (AMD EPYC), summing to 61 min.", "r²SCAN+U single point with band energies, 4 runs (spin-polarised): from 15 s (36 atoms, 18 k-points, bands at 1 k-point) to 23 min (144 atoms, 18 k-points, bands at 22 k-points, cell with vacuum) on 16 vCPUs (AMD EPYC), summing to 40 min.", "HSE06 single point with band energies (36 atoms, 18 k-points, bands at 3 k-points, spin-polarised): 94 s on 16 vCPUs (AMD EPYC).", "HSE06 single point, 3 runs (72 atoms, spin-polarised, cell with vacuum): from 3.7 min (3 k-points) to 8.0 min (6 k-points) on 16 vCPUs (AMD EPYC), summing to 17 min.", "Together these used 45 vCPU-hours.", "These runs were for 4 cuts of its faces together."]}}